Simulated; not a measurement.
{"formula": "BaAlSi4O3N5", "space_group": "Cmc2_1", "property": "band gap under pressure", "method": {"name": "r²SCAN, from cells of slightly less and more volume with the shape and atoms relaxed, at 0 K", "program": "dft", "known_error": "In our tests of r²SCAN on nine mostly stiff crystals without moments, the gap's dE/d ln V was on average 1.0 eV from the measured one and its dE/dP 7 meV per GPa, though a soft crystal's error per GPa can be many times that."}, "notes": ["The remaining notes are on the crystal's structure and ground state.", "The gap in r²SCAN is typically 20 to 30% too narrow, by our tests."], "values": {"gap_slope_with_pressure_meV_per_GPa": 25.2, "gap_slope_with_log_volume_eV": -3.7, "least_direct_gap_slope_with_log_volume_eV": -2.92, "hydrostatic_bulk_modulus_GPa": 147}, "structure": {"cell": {"a": 5.631, "b": 13.701, "c": 9.377}, "sites": [["Ba", "4a", 0, 0.0274, 0], ["Al", "4a", 0, 0.4714, 0.2712], ["Si", "4a", 0, 0.2891, 0.0607], ["Si", "4a", 0, 0.2976, 0.5029], ["Si", "8b", 0.2488, 0.3279, 0.7826], ["O", "4a", 0, 0.4, 0.1165], ["O", "8b", 0.2471, 0.4468, 0.7622], ["N", "4a", 0, 0.1999, 0.3788], ["N", "4a", 0, 0.2908, 0.875], ["N", "4a", 0, 0.4076, 0.4349], ["N", "8b", 0.2484, 0.2235, 0.1139]], "relaxed_in": "r²SCAN", "starting_structure": "a calculated one from the Open Quantum Materials Database"}, "ground_state": {"method": "r²SCAN", "program": "dft", "energy_above_hull_meV_per_atom": 40, "band_gap_eV": 3.66, "magnetic_order": "none"}, "notes_on_the_results": {"notes": ["With 2% less and more volume (steps of 0.02 in ln V), and the shape and atoms relaxed, the pressure changes by +3.03 and −2.85 GPa, which is a bulk modulus of 147 GPa. Each 1% of volume changes a by 0.30%, b by 0.46% and c by 0.24%.", "The r²SCAN gap changes by +75 meV when squeezed and by −74 meV when stretched, so dE/d ln V is −3.70 eV and dE/dP is 25.2 meV per GPa.", "The least direct gap changes by +60 meV when squeezed and by −57 meV when stretched, so its dE/d ln V is −2.92 eV and its dE/dP is 19.9 meV per GPa."]}, "run_times": {"this_property": ["r²SCAN relaxation in a fixed cell, 6 runs (28 atoms, 120 k-points): from 22 s (3 steps) to 33 s (5 steps) on 16 vCPUs (AMD EPYC), summing to 2.6 min.", "r²SCAN single point with band energies, 3 runs (28 atoms, 45 k-points): from 14 s (bands at 40 k-points) to 21 s (bands at 54 k-points) on 16 vCPUs (AMD EPYC), summing to 50 s.", "Together these used 55 vCPU-minutes."]}}